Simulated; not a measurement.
{"material": "amorphous SiO₂/largely crystalline HfO₂ with an oxide layer of 75% Na and 25% Li", "family": "dipole layers between amorphous silica and largely crystalline hafnia", "design": {"dopant": "Li", "codopant": "Na", "share": 75}, "added_cations_1e14_per_cm2": {"Li": 1.81, "Na": 5.44}, "method": "Learned potentials made this structure. NEP89 quenched the two films, and PET-MAD relaxed them, and then, with every mass set to 25 u, melted the middle of the stack at 5000 K, held it at 3200 K for 4.5 ps, cooled it to 1400 K in 9 ps and then to 100 K, and relaxed it. r²SCAN at 500 eV (PAW, Γ point, dipole correction) then relaxed it for up to 12 steps, towards 0.12 eV/Å. Atoms tagged 0 stayed where the potentials put them, and those tagged 2 moved as one body. The undoped stacks' and crystalline oxides' values were calculated beforehand in the DFT code, with the same PAW files. A threshold shift is the vacuum step of a blank, which is the same stack with a layer of HfO₂, less this stack's.", "check_against_measurements": "This method missed its check: for six elements, differences between mean shifts were 0.32 V off, where 0.25 was allowed and predicting no change gives 0.44. That supports a large change's direction, and not its size. The other quantities are unchecked. No measured shift was compared for Li. No measured shift was compared for Na.", "limits": "There is no silicon channel, gate metal or fixed charge, and the layer was put at the interface by hand. The potentials have no explicit long-range electrostatics. PET-MAD's energies favour large dipoles more than r²SCAN's do, so it probably exaggerates differences between layers. The slab's free faces can set its gap. The melt's height is fixed by an assumed volume for each oxide, which the added thickness mostly repeats.", "note": "This is one small glass. Its step scatters from glass to glass by 0.6 to 1.2 V, depending on the layer, so only the mean of many is a prediction. A state's shares are as the DFT code divides it among the atoms, and another division would give other shares.", "zero_of_the_shifts": "The blank only adds HfO₂ to HfO₂, which should shift nothing, yet its vacuum step lies 0.26 ± 0.05 V from that of the stack with no layer, for an unknown cause. So the zero of these shifts is unsure by about that much, and those from the blank were mostly more negative than the measured ones.", "threshold_shift_of_all_cells_V": {"mean": -1.454, "standard_error": 0.088, "cells": 125, "mean_from_the_stack_with_no_layer": -1.189}, "r2SCAN": {"vacuum_step_hafnia_less_silica_eV": 0.206, "slab_gap_eV": 3.949, "highest_filled_state_shares": {"O": 0.96, "Si": 0.0, "Hf": 0.04, "Na": 0.0, "Li": 0.0}, "lowest_empty_state_shares": {"O": 0.6, "Si": 0.16, "Hf": 0.12, "Na": 0.09, "Li": 0.03}, "threshold_shift_V": -0.753, "largest_force_left_eV_per_angstrom": 0.109, "dopants": {"Li": {"effective_coordination_number": 3.0, "oxygen_bond_angstrom": 1.906, "share_of_its_oxygens_on_Si": 0.0, "share_of_its_oxygens_on_Hf": 1.0}, "Na": {"effective_coordination_number": 3.75, "oxygen_bond_angstrom": 2.378, "share_of_its_oxygens_on_Si": 0.38, "share_of_its_oxygens_on_Hf": 0.67}}, "Si_O_Si_bridges": 46, "oxygens_on_one_Si": 5, "O_O_bonds": 0}, "structure_from_the_learned_potentials": {"cell_angstrom": [10.5, 10.5, 28.0], "elements": "O O Si Si O O O O O Si O O O Si Si Si O O Si O Si O O Si O Si O Si O O O O O O O Si Si O Si O Si Si Si O O O Si Si O Si O O O O Si O O Si O O O O O O Si O O O O O Si O Hf O O O O Hf Hf Hf O O O O O Hf O Hf O Hf O O O O Hf Hf O O Hf O O O Hf Hf Hf O O O O Hf O O Hf O O Hf Hf O O O O O O O O Hf O Hf O O O O Hf O O O Hf Hf O Hf O O Hf O O Na Na Na Na Na O O Na Li Li O", "tags": "010111000101001111101011001110110110000000100001010000011011101101010011221212221111212121112222121211121222112221121122122111121112122122211212111111111111", "positions_angstrom": [[4.548, 9.423, 6.265], [9.902, 3.516, 9.284], [1.286, 8.733, 8.874], [0.655, 2.584, 9.771], [3.632, 1.662, 13.476], [3.679, 1.848, 10.876], [8.358, 1.677, 8.435], [8.595, 7.397, 7.728], [8.01, 4.345, 7.54], [4.428, 6.541, 10.245], [7.079, 8.586, 5.775], [0.264, 1.459, 10.873], [4.397, 6.359, 8.652], [4.321, 5.8, 7.155], [5.422, 8.949, 11.889], [3.212, 0.074, 13.161], [8.758, 8.446, 10.063], [7.563, 3.732, 10.334], [8.673, 4.721, 11.082], [0.946, 1.65, 8.417], [9.355, 7.239, 9.173], [2.76, 8.645, 8.186], [5.951, 1.278, 9.682], [4.123, 2.592, 12.252], [8.089, 6.135, 5.549], [7.242, 4.876, 6.196], [6.929, 9.561, 11.531], [4.61, 2.246, 9.611], [4.336, 10.132, 12.079], [6.336, 0.711, 5.293], [4.787, 8.068, 10.67], [1.604, 5.531, 12.867], [6.229, 2.314, 7.332], [5.532, 8.198, 13.321], [2.958, 6.045, 10.735], [0.662, 1.818, 6.806], [0.393, 9.435, 6.199], [3.767, 2.085, 8.267], [6.037, 2.273, 5.735], [2.039, 2.406, 6.23], [8.977, 3.139, 8.004], [6.831, 1.205, 8.333], [0.586, 10.452, 11.417], [0.237, 0.528, 5.9], [6.647, 10.227, 7.712], [4.456, 2.57, 5.594], [3.451, 2.866, 6.849], [8.417, 8.812, 11.612], [1.895, 8.942, 5.757], [2.176, 4.848, 11.513], [9.952, 2.892, 6.721], [6.951, 3.549, 5.223], [3.434, 4.455, 7.132], [9.718, 8.455, 5.606], [8.378, 7.651, 6.141], [5.095, 3.746, 9.851], [1.618, 3.74, 10.432], [3.227, 8.516, 6.612], [9.66, 9.854, 11.932], [9.772, 4.067, 12.026], [1.671, 0.098, 12.616], [3.613, 6.975, 6.285], [8.341, 1.651, 13.22], [5.592, 5.757, 11.056], [6.135, 9.835, 6.214], [9.018, 5.927, 10.07], [0.512, 7.299, 9.05], [8.279, 7.628, 12.667], [0.296, 9.447, 7.812], [5.799, 5.492, 6.589], [6.157, 4.216, 11.098], [1.287, 9.537, 10.272], [1.522, 0.136, 21.247], [5.356, 8.89, 20.768], [1.092, 7.171, 19.068], [0.153, 0.14, 22.72], [1.446, 3.772, 19.107], [9.359, 1.886, 22.347], [1.521, 7.136, 21.246], [9.359, 8.884, 22.35], [4.074, 8.693, 17.139], [9.933, 3.574, 15.18], [5.264, 5.513, 13.951], [7.468, 4.944, 12.311], [5.402, 7.139, 22.726], [7.479, 7.143, 17.396], [8.213, 0.136, 22.776], [5.493, 4.967, 18.628], [2.633, 1.886, 20.964], [0.141, 5.37, 18.626], [6.868, 3.637, 19.202], [4.475, 3.326, 17.888], [0.154, 7.139, 22.721], [8.213, 3.636, 22.774], [4.106, 8.884, 22.351], [6.77, 7.136, 21.252], [9.103, 5.959, 17.516], [0.106, 5.392, 20.763], [3.344, 5.445, 14.159], [7.881, 1.886, 20.964], [3.308, 9.783, 14.513], [1.401, 0.146, 19.154], [6.938, 6.565, 13.842], [1.521, 3.636, 21.246], [4.964, 9.001, 15.384], [8.213, 7.135, 22.777], [5.402, 0.138, 22.725], [7.882, 5.387, 20.963], [3.082, 3.94, 15.347], [8.373, 4.162, 16.531], [7.884, 8.885, 20.964], [5.402, 3.638, 22.726], [4.105, 5.385, 22.352], [5.956, 0.124, 15.554], [6.631, 5.222, 16.988], [4.106, 1.885, 22.353], [8.618, 3.44, 13.708], [6.499, 6.898, 19.054], [0.107, 8.89, 20.764], [5.355, 5.391, 20.769], [2.961, 6.984, 15.28], [0.153, 3.637, 22.719], [2.961, 3.637, 22.774], [9.518, 0.596, 18.189], [3.659, 5.8, 18.022], [0.47, 1.889, 18.54], [5.688, 3.038, 12.226], [6.771, 0.135, 21.253], [8.67, 8.643, 17.846], [1.281, 5.506, 16.985], [1.799, 2.11, 17.098], [2.961, 0.136, 22.775], [2.536, 7.366, 17.206], [0.106, 1.891, 20.762], [2.635, 8.886, 20.96], [9.54, 3.431, 18.116], [9.358, 5.386, 22.348], [6.77, 3.636, 21.252], [5.355, 1.891, 20.768], [2.722, 3.958, 17.345], [1.086, 8.764, 17.024], [2.96, 7.136, 22.774], [10.467, 9.19, 18.547], [2.634, 5.386, 20.962], [8.284, 5.504, 14.858], [0.15, 5.859, 14.798], [7.971, 10.492, 16.67], [7.982, 1.342, 11.126], [1.332, 2.303, 14.872], [5.16, 2.597, 15.817], [6.639, 7.715, 15.618], [3.34, 3.999, 12.358], [3.391, 0.252, 18.036], [6.993, 1.215, 14.391], [8.192, 2.376, 19.083], [7.344, 2.909, 15.396]]}, "structure_after_r2SCAN": {"cell_angstrom": [10.5, 10.5, 28.0], "elements": "O O Si Si O O O O O Si O O O Si Si Si O O Si O Si O O Si O Si O Si O O O O O O O Si Si O Si O Si Si Si O O O Si Si O Si O O O O Si O O Si O O O O O O Si O O O O O Si O Hf O O O O Hf Hf Hf O O O O O Hf O Hf O Hf O O O O Hf Hf O O Hf O O O Hf Hf Hf O O O O Hf O O Hf O O Hf Hf O O O O O O O O Hf O Hf O O O O Hf O O O Hf Hf O Hf O O Hf O O Na Na Na Na Na O O Na Li Li O", "tags": "010111000101001111101011001110110110000000100001010000011011101101010011221212221111212121112222121211121222112221121122122111121112122122211212111111111111", "positions_angstrom": [[4.548, 9.423, 6.265], [9.91, 3.511, 9.276], [1.286, 8.733, 8.874], [0.666, 2.591, 9.773], [3.642, 1.66, 13.454], [3.675, 1.855, 10.863], [8.358, 1.677, 8.435], [8.595, 7.397, 7.728], [8.01, 4.345, 7.54], [4.446, 6.546, 10.242], [7.079, 8.586, 5.775], [0.293, 1.459, 10.87], [4.397, 6.359, 8.652], [4.321, 5.8, 7.155], [5.443, 8.952, 11.866], [3.241, 0.066, 13.151], [8.772, 8.446, 10.056], [7.576, 3.718, 10.3], [8.686, 4.698, 11.06], [0.946, 1.65, 8.417], [9.356, 7.232, 9.176], [2.76, 8.645, 8.186], [5.946, 1.269, 9.674], [4.137, 2.591, 12.236], [8.089, 6.135, 5.549], [7.242, 4.876, 6.196], [6.949, 9.564, 11.51], [4.616, 2.248, 9.609], [4.36, 10.136, 12.057], [6.336, 0.711, 5.293], [4.814, 8.076, 10.641], [1.616, 5.528, 12.856], [6.229, 2.314, 7.332], [5.545, 8.18, 13.283], [2.975, 6.056, 10.732], [0.662, 1.818, 6.806], [0.393, 9.435, 6.199], [3.767, 2.085, 8.267], [6.037, 2.273, 5.735], [2.039, 2.406, 6.23], [8.977, 3.139, 8.004], [6.831, 1.205, 8.333], [0.606, 10.452, 11.416], [0.237, 0.528, 5.9], [6.647, 10.227, 7.712], [4.456, 2.57, 5.594], [3.451, 2.866, 6.849], [8.434, 8.813, 11.605], [1.895, 8.942, 5.757], [2.191, 4.856, 11.503], [9.952, 2.892, 6.721], [6.951, 3.549, 5.223], [3.434, 4.455, 7.132], [9.718, 8.455, 5.606], [8.378, 7.651, 6.141], [5.118, 3.743, 9.832], [1.632, 3.756, 10.41], [3.227, 8.516, 6.612], [9.678, 9.855, 11.919], [9.79, 4.054, 11.998], [1.699, 0.082, 12.605], [3.613, 6.975, 6.285], [8.386, 1.643, 13.197], [5.618, 5.754, 11.021], [6.135, 9.835, 6.214], [9.009, 5.911, 10.043], [0.512, 7.299, 9.05], [8.3, 7.622, 12.649], [0.296, 9.447, 7.812], [5.799, 5.492, 6.589], [6.181, 4.214, 11.089], [1.301, 9.541, 10.263], [1.624, 0.088, 21.178], [5.458, 8.842, 20.698], [1.186, 7.125, 19.0], [0.255, 0.092, 22.65], [1.543, 3.731, 19.038], [9.461, 1.837, 22.278], [1.623, 7.088, 21.176], [9.461, 8.836, 22.28], [4.151, 8.663, 17.118], [9.964, 3.549, 15.168], [5.293, 5.5, 13.904], [7.469, 4.924, 12.267], [5.504, 7.091, 22.657], [7.568, 7.11, 17.34], [8.315, 0.087, 22.706], [5.579, 4.935, 18.568], [2.736, 1.838, 20.894], [0.226, 5.323, 18.559], [6.983, 3.609, 19.102], [4.568, 3.291, 17.816], [0.256, 7.09, 22.651], [8.315, 3.588, 22.705], [4.208, 8.836, 22.282], [6.872, 7.088, 21.183], [9.18, 5.906, 17.448], [0.208, 5.344, 20.693], [3.375, 5.437, 14.135], [7.984, 1.838, 20.894], [3.35, 9.782, 14.504], [1.496, 0.095, 19.08], [6.964, 6.548, 13.831], [1.623, 3.588, 21.177], [5.01, 8.968, 15.356], [8.315, 7.087, 22.707], [5.504, 0.09, 22.655], [7.984, 5.339, 20.894], [3.14, 3.923, 15.296], [8.4, 4.105, 16.543], [7.986, 8.837, 20.894], [5.504, 3.59, 22.657], [4.208, 5.337, 22.283], [5.994, 0.093, 15.53], [6.683, 5.22, 16.916], [4.208, 1.836, 22.284], [8.646, 3.431, 13.708], [6.606, 6.864, 18.994], [0.209, 8.842, 20.694], [5.458, 5.342, 20.699], [3.054, 6.983, 15.251], [0.255, 3.589, 22.649], [3.063, 3.589, 22.705], [9.612, 0.556, 18.122], [3.741, 5.76, 17.99], [0.563, 1.842, 18.486], [5.702, 3.024, 12.2], [6.873, 0.087, 21.183], [8.763, 8.602, 17.779], [1.366, 5.466, 16.926], [1.9, 2.064, 17.044], [3.063, 0.087, 22.705], [2.618, 7.328, 17.184], [0.208, 1.843, 20.692], [2.737, 8.838, 20.89], [9.635, 3.388, 18.077], [9.46, 5.338, 22.279], [6.872, 3.588, 21.183], [5.457, 1.843, 20.699], [2.811, 3.921, 17.301], [1.166, 8.713, 16.96], [3.062, 7.088, 22.704], [10.564, 9.144, 18.488], [2.736, 5.338, 20.892], [8.3, 5.458, 14.812], [0.159, 5.866, 14.814], [8.027, 10.446, 16.656], [7.986, 1.339, 11.123], [1.368, 2.3, 14.863], [5.19, 2.515, 15.754], [6.699, 7.705, 15.57], [3.366, 4.003, 12.322], [3.462, 0.253, 17.929], [7.087, 1.183, 14.402], [8.288, 2.314, 19.029], [7.38, 2.864, 15.376]]}, "run_times": ["melt and quench of 2 cells with the learned potential PET-MAD, 64 runs (156 atoms): 2,071 to 7,393 s each on 4 vCPUs (AMD EPYC, Intel Xeon).", "r²SCAN relaxation, 126 runs (156 atoms): 105 to 1,042 s each on 16 vCPUs (AMD EPYC, Intel Xeon).", "HSE06 single point, 4 runs (156 atoms): 309 to 415 s each on 16 vCPUs (AMD EPYC)."]}